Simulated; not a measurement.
{"formula": "LaBSe3", "space_group": "Pna2_1", "property": "relaxed structure and formation energy", "method": {"name": "r²SCAN", "program": "dft", "known_error": "On compounds other than oxides and halides in our tests, it missed measured formation enthalpies by 0.06 eV per atom and volumes by 1.6% on average. Its competing phases and elements may have used any of our builds. Put on one zero, their energies agreed within 0.13 meV per atom in nine of ten, but about one magnetic run in fifty ended in another state."}, "notes": ["A learned potential took the relaxation's first steps, and DFT finished it. No distortion of lower symmetry was looked for, except any that an order of spins or orbitals brings, so the crystal may be unstable against one.", "The hull is built from a list of measured and predicted phases of these elements, in the same method. Most of those were relaxed by a learned potential and then loosely by DFT, which in a few left the potential's cell as it was.", "A label such as Se1 counts that element's sites, in the structure's order.", "Our list of phases has no other structure of this formula, so none was compared.", "The gap in r²SCAN is typically 20 to 30% too narrow, by our tests."], "values": {"formation_energy_eV_per_atom": -1.268, "energy_above_hull_meV_per_atom": 39, "cohesive_energy_eV_per_atom": 4.81, "band_gap_eV": 2.23, "gap_is_direct": false, "least_direct_gap_eV": 2.32, "density_g_per_cm3": 5.28, "volume_Å3_per_atom": 24.33, "magnetic_order": "none", "dimensions_of_bonding": 3, "is_polar": true, "nearest_neighbours_Å": {"B–Se": 1.94, "La–Se": 3.05}, "neighbours": {"La": "9 Se at 3.05 to 3.45 Å", "B": "3 Se (1 at 1.94 and 2 at 1.96 Å)", "Se1": "1 B at 1.94 Å and 3 La (1 at 3.16, 1 at 3.30 and 1 at 3.45 Å)", "Se2": "1 B at 1.96 Å and 3 La (1 at 3.09, 1 at 3.10 and 1 at 3.19 Å)", "Se3": "1 B at 1.96 Å and 3 La (1 at 3.05, 1 at 3.19 and 1 at 3.23 Å)"}, "shortest_distances_of_other_pairs_Å": {"La–B": 3.42}, "lowest_mixture_of_other_formulas": [{"formula": "LaSe2", "space_group": "P2_1/c", "share_of_atoms": 0.6, "formation_energy_eV_per_atom": -2.02, "structure_is_from": "the Materials Project"}, {"formula": "BSe", "space_group": "C2/m", "share_of_atoms": 0.4, "formation_energy_eV_per_atom": -0.238, "structure_is_from": "our own calculations"}], "energy_above_that_mixture_meV_per_atom": 39}, "structure": {"cell": {"a": 8.108, "b": 6.341, "c": 9.466}, "sites": [["La", "4a", 0.1146, 0.0724, 0], ["B", "4a", 0.1463, 0.5983, 0.1705], ["Se", "4a", 0.0001, 0.5964, 0.0085], ["Se", "4a", 0.175, 0.8422, 0.2949], ["Se", "4a", 0.2013, 0.8634, 0.703]], "relaxed_in": "r²SCAN", "before_relaxation": {"source": "a calculated one from the Open Quantum Materials Database", "space_group": "Pna2_1", "cell": {"a": 8.174, "b": 6.313, "c": 9.48}, "sites": [["La", "4a", 0.1149, 0.0727, 0], ["B", "4a", 0.1476, 0.5965, 0.1706], ["Se", "4a", 0.0016, 0.5915, 0.0079], ["Se", "4a", 0.1746, 0.843, 0.2956], ["Se", "4a", 0.1986, 0.8614, 0.7032]]}}, "notes_on_the_results": {"notes": ["Through its 9 Se, La shares faces with 2 La, edges with 2 La and 3 B, and corners with 8 La and 3 B. Through its 3 Se, B shares edges with 3 La, and corners with 3 La.", "The formation energy is relative to double hcp La, α-rhombohedral B and trigonal Se.", "No moments survive from a start with parallel spins.", "The band gap is indirect, from Γ to the zone-boundary point k = (0, 0.5, 0.5). The least direct gap lies at the zone-boundary point k = (0, 0.5, 0.5). Here k is in the reciprocal axes of the conventional cell."]}, "run_times": {"relaxation_and_ground_state": ["The learned potential PET-MAD, first guess at the structure, which DFT may not use (20 atoms): 18 s on 4 vCPUs (AMD EPYC).", "r²SCAN single point, 2 runs (20 atoms): 49 s (24 k-points, spin-polarised) and 56 s (72 k-points) on 4 vCPUs (AMD EPYC).", "r²SCAN relaxation (20 atoms, 24 k-points, 7 steps): 20 s on 16 vCPUs (AMD EPYC).", "r²SCAN single point with band energies, 2 runs (20 atoms, 24 k-points): 27 s (bands at 43 k-points) and 31 s (bands at 58 k-points) on 16 vCPUs (AMD EPYC).", "Together these used 29 vCPU-minutes."]}}